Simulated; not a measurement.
{"material": "amorphous SiO₂/largely crystalline HfO₂ with an oxide layer of 75% V and 25% W", "family": "dipole layers between amorphous silica and largely crystalline hafnia", "design": {"dopant": "W", "codopant": "V", "share": 75}, "added_cations_1e14_per_cm2": {"V": 5.44, "W": 1.81}, "method": "Learned potentials made this structure. NEP89 quenched the two films, and PET-MAD relaxed them, and then, with every mass set to 25 u, melted the middle of the stack at 5000 K, held it at 3200 K for 4.5 ps, cooled it to 1400 K in 9 ps and then to 100 K, and relaxed it. r²SCAN at 500 eV (PAW, Γ point, dipole correction) then relaxed it for up to 12 steps, towards 0.12 eV/Å. Atoms tagged 0 stayed where the potentials put them, and those tagged 2 moved as one body. The undoped stacks' and crystalline oxides' values were calculated beforehand in the DFT code, with the same PAW files. A threshold shift is the vacuum step of a blank, which is the same stack with a layer of HfO₂, less this stack's.", "check_against_measurements": "This method missed its check: for six elements, differences between mean shifts were 0.32 V off, where 0.25 was allowed and predicting no change gives 0.44. That supports a large change's direction, and not its size. The other quantities are unchecked. No measured shift was compared for V. No measured shift was compared for W.", "limits": "There is no silicon channel, gate metal or fixed charge, and the layer was put at the interface by hand. The potentials have no explicit long-range electrostatics. PET-MAD's energies favour large dipoles more than r²SCAN's do, so it probably exaggerates differences between layers. The slab's free faces can set its gap. The melt's height is fixed by an assumed volume for each oxide, which the added thickness mostly repeats.", "note": "This is one small glass. Its step scatters from glass to glass by 0.6 to 1.2 V, depending on the layer, so only the mean of many is a prediction. A state's shares are as the DFT code divides it among the atoms, and another division would give other shares.", "zero_of_the_shifts": "The blank only adds HfO₂ to HfO₂, which should shift nothing, yet its vacuum step lies 0.26 ± 0.05 V from that of the stack with no layer, for an unknown cause. So the zero of these shifts is unsure by about that much, and those from the blank were mostly more negative than the measured ones. This layer's mean shift is negative from the blank and positive from the stack with no layer, so the calculation doesn't show which way it moves a threshold.", "threshold_shift_of_all_cells_V": {"mean": -0.19, "standard_error": 0.072, "cells": 119, "mean_from_the_stack_with_no_layer": 0.081}, "r2SCAN": {"vacuum_step_hafnia_less_silica_eV": -1.787, "slab_gap_eV": 1.778, "highest_filled_state_shares": {"Si": 0.0, "O": 0.97, "Hf": 0.0, "W": 0.02, "V": 0.0}, "lowest_empty_state_shares": {"Si": 0.0, "O": 0.22, "Hf": 0.01, "W": 0.03, "V": 0.74}, "threshold_shift_V": 0.261, "largest_force_left_eV_per_angstrom": 0.079, "dopants": {"V": {"effective_coordination_number": 3.72, "oxygen_bond_angstrom": 1.714, "share_of_its_oxygens_on_Si": 0.05, "share_of_its_oxygens_on_Hf": 0.55}, "W": {"effective_coordination_number": 4.13, "oxygen_bond_angstrom": 1.8, "share_of_its_oxygens_on_Si": 0.11, "share_of_its_oxygens_on_Hf": 0.33}}, "Si_O_Si_bridges": 47, "oxygens_on_one_Si": 2, "O_O_bonds": 0}, "structure_from_the_learned_potentials": {"cell_angstrom": [10.5, 10.5, 30.0], "elements": "Si Si O O Si O Si O Si Si O O O O O O Si O O Si O O Si O O O O O Si O O O O Si O O Si Si O O Si O Si Si O O Si Si O O O O O O Si O O O O O O O Si O O Si O Si Si O O Si O O O Hf Hf O Hf Hf O Hf Hf O O O O O O Hf O O O O O O O O O Hf Hf O O O Hf Hf O O O Hf O O O O Hf O Hf O O Hf Hf O Hf Hf Hf Hf O O O O O Hf O Hf O O O O O Hf O O O Hf O W O V O V O O O O O O V V V O O O W O O O O O O O O O V", "tags": "10101111000111100010000110110000000110011110001110101001110001100001000111221222111212212211122122212112111212222121112212112121112222112121112211111111111111111111111111111", "positions_angstrom": [[0.396, 5.074, 10.935], [3.743, 7.962, 6.071], [9.2, 7.722, 12.669], [6.683, 7.696, 7.966], [8.772, 6.182, 12.91], [1.384, 8.101, 9.243], [6.063, 9.699, 11.939], [2.693, 5.624, 9.1], [7.82, 4.75, 7.124], [2.595, 2.684, 7.4], [5.491, 1.182, 6.237], [2.427, 0.666, 12.328], [1.954, 4.904, 11.575], [3.261, 9.315, 21.064], [5.904, 9.875, 10.325], [7.615, 5.301, 8.642], [2.109, 6.927, 8.38], [10.08, 1.79, 8.237], [4.502, 5.672, 12.319], [6.416, 6.373, 8.85], [4.412, 10.348, 8.199], [3.906, 3.559, 7.72], [4.159, 0.345, 6.663], [7.68, 9.82, 12.204], [5.604, 8.188, 12.413], [9.396, 4.462, 6.961], [7.896, 1.717, 13.654], [4.195, 1.331, 10.405], [6.806, 7.455, 6.354], [1.114, 6.364, 7.248], [6.284, 1.548, 8.734], [2.072, 2.208, 8.837], [2.573, 7.153, 5.219], [4.028, 4.717, 8.84], [5.128, 5.672, 8.188], [0.188, 3.815, 9.928], [10.271, 7.894, 9.415], [6.64, 1.864, 7.168], [7.368, 5.939, 6.098], [0.481, 1.884, 13.627], [0.811, 0.913, 12.339], [9.81, 5.153, 12.169], [9.167, 9.18, 11.979], [9.496, 8.738, 6.426], [3.752, 9.564, 5.771], [1.523, 3.654, 6.727], [3.872, 1.358, 12.0], [0.554, 2.298, 9.461], [4.318, 4.15, 10.293], [0.493, 5.216, 5.031], [6.099, 6.695, 10.377], [6.892, 3.44, 6.891], [0.777, 7.6, 15.122], [9.544, 8.254, 7.987], [1.056, 6.641, 5.656], [10.37, 6.363, 10.032], [9.516, 8.907, 10.414], [0.433, 1.449, 10.839], [3.296, 7.754, 7.635], [2.926, 1.389, 6.51], [8.011, 1.134, 6.771], [10.359, 10.111, 12.565], [3.56, 4.444, 11.709], [10.473, 7.84, 5.474], [5.292, 7.533, 5.738], [9.605, 1.288, 6.743], [10.063, 10.273, 6.361], [5.208, 0.531, 9.429], [0.107, 3.94, 6.023], [7.954, 8.522, 5.884], [10.096, 2.412, 5.634], [5.813, 6.617, 11.97], [6.628, 9.372, 17.605], [0.609, 9.43, 21.294], [1.932, 4.079, 23.152], [8.652, 0.578, 24.534], [9.047, 4.167, 17.669], [4.65, 7.584, 22.959], [3.405, 0.58, 24.543], [6.066, 2.33, 23.433], [4.877, 0.851, 17.106], [6.762, 5.755, 19.226], [4.405, 0.553, 20.82], [9.902, 4.082, 22.948], [8.512, 4.684, 19.681], [9.901, 0.581, 22.952], [4.701, 2.333, 24.91], [5.802, 9.309, 21.26], [4.651, 0.584, 22.956], [0.818, 5.83, 23.434], [3.174, 6.106, 21.263], [7.478, 5.312, 17.429], [0.631, 2.256, 21.26], [9.9, 7.581, 22.949], [1.931, 7.582, 23.154], [3.374, 8.072, 18.874], [9.949, 2.333, 24.908], [7.509, 9.331, 24.958], [7.508, 5.826, 24.963], [7.155, 9.074, 19.654], [6.066, 9.33, 23.436], [3.075, 2.735, 17.617], [2.42, 4.28, 19.55], [2.258, 2.33, 24.969], [3.162, 4.856, 17.757], [1.814, 9.397, 19.529], [3.394, 2.393, 20.905], [2.259, 9.331, 24.968], [5.797, 7.587, 19.331], [3.403, 7.58, 24.545], [7.18, 0.58, 23.142], [4.651, 4.088, 22.958], [1.931, 0.58, 23.155], [5.09, 0.379, 12.601], [0.818, 2.33, 23.437], [8.979, 8.127, 16.569], [9.876, 7.621, 20.772], [8.195, 7.273, 19.729], [9.95, 9.326, 24.908], [8.654, 7.577, 24.535], [9.99, 3.979, 20.772], [7.507, 2.328, 24.957], [9.744, 0.466, 20.828], [4.402, 7.605, 20.833], [0.817, 9.329, 23.437], [1.934, 2.267, 19.413], [7.181, 4.08, 23.143], [8.55, 9.373, 21.155], [0.489, 1.499, 16.742], [5.863, 2.32, 21.355], [7.177, 7.578, 23.15], [3.403, 4.08, 24.544], [9.95, 5.828, 24.905], [8.654, 4.077, 24.533], [4.669, 5.256, 18.941], [4.352, 8.705, 16.161], [4.7, 5.831, 24.92], [0.568, 7.87, 19.288], [2.258, 5.831, 24.964], [4.064, 4.446, 20.87], [1.809, 9.263, 17.296], [0.193, 5.795, 21.27], [4.702, 9.333, 24.914], [6.064, 5.828, 23.441], [6.171, 0.641, 19.542], [4.39, 2.506, 16.205], [10.327, 5.589, 17.087], [5.609, 9.928, 16.454], [3.741, 2.963, 12.418], [6.898, 2.168, 19.987], [8.807, 10.256, 18.869], [3.497, 1.927, 14.887], [7.187, 5.984, 12.589], [6.516, 0.037, 15.153], [8.468, 2.116, 18.019], [0.134, 3.423, 18.933], [9.461, 0.805, 17.616], [3.011, 8.141, 17.186], [0.267, 2.508, 15.298], [4.349, 4.332, 16.176], [8.928, 5.965, 14.515], [3.106, 0.553, 19.258], [9.897, 6.878, 15.833], [6.229, 2.546, 15.664], [1.217, 3.761, 15.547], [9.09, 3.045, 15.676], [5.814, 5.715, 21.236], [8.515, 2.178, 20.74], [8.804, 0.394, 16.113], [0.534, 0.617, 19.191], [6.342, 3.433, 19.099], [2.557, 6.532, 16.857], [7.646, 1.593, 15.186]]}, "structure_after_r2SCAN": {"cell_angstrom": [10.5, 10.5, 30.0], "elements": "Si Si O O Si O Si O Si Si O O O O O O Si O O Si O O Si O O O O O Si O O O O Si O O Si Si O O Si O Si Si O O Si Si O O O O O O Si O O O O O O O Si O O Si O Si Si O O Si O O O Hf Hf O Hf Hf O Hf Hf O O O O O O Hf O O O O O O O O O Hf Hf O O O Hf Hf O O O Hf O O O O Hf O Hf O O Hf Hf O Hf Hf Hf Hf O O O O O Hf O Hf O O O O O Hf O O O Hf O W O V O V O O O O O O V V V O O O W O O O O O O O O O V", "tags": "10101111000111100010000110110000000110011110001110101001110001100001000111221222111212212211122122212112111212222121112212112121112222112121112211111111111111111111111111111", "positions_angstrom": [[0.397, 5.031, 10.934], [3.743, 7.962, 6.071], [9.2, 7.666, 12.74], [6.683, 7.696, 7.966], [8.771, 6.121, 12.937], [1.374, 8.086, 9.253], [6.086, 9.652, 11.916], [2.696, 5.624, 9.101], [7.82, 4.75, 7.124], [2.595, 2.684, 7.4], [5.491, 1.182, 6.237], [2.493, 0.531, 12.258], [1.955, 4.864, 11.571], [3.612, 9.001, 20.944], [5.921, 9.843, 10.305], [7.615, 5.301, 8.642], [2.109, 6.927, 8.38], [10.08, 1.79, 8.237], [4.51, 5.628, 12.316], [6.416, 6.373, 8.85], [4.412, 10.348, 8.199], [3.906, 3.559, 7.72], [4.159, 0.345, 6.663], [7.7, 9.753, 12.184], [5.608, 8.151, 12.408], [9.396, 4.462, 6.961], [8.18, 1.546, 13.573], [4.23, 1.316, 10.398], [6.806, 7.455, 6.354], [1.114, 6.364, 7.248], [6.284, 1.548, 8.734], [2.072, 2.208, 8.837], [2.573, 7.153, 5.219], [4.028, 4.717, 8.84], [5.128, 5.672, 8.188], [0.175, 3.747, 9.971], [10.266, 7.837, 9.401], [6.64, 1.864, 7.168], [7.368, 5.939, 6.098], [0.623, 1.755, 13.55], [0.882, 0.772, 12.259], [9.806, 5.12, 12.162], [9.176, 9.09, 11.985], [9.496, 8.738, 6.426], [3.752, 9.564, 5.771], [1.523, 3.654, 6.727], [3.908, 1.306, 11.986], [0.561, 2.257, 9.459], [4.317, 4.128, 10.286], [0.493, 5.216, 5.031], [6.114, 6.676, 10.384], [6.892, 3.44, 6.891], [0.922, 7.282, 15.031], [9.544, 8.254, 7.987], [1.056, 6.641, 5.656], [10.39, 6.3, 10.002], [9.48, 8.791, 10.425], [0.47, 1.339, 10.793], [3.296, 7.754, 7.635], [2.926, 1.389, 6.51], [8.011, 1.134, 6.771], [10.408, 9.999, 12.528], [3.56, 4.403, 11.702], [10.473, 7.84, 5.474], [5.292, 7.533, 5.738], [9.605, 1.288, 6.743], [10.063, 10.273, 6.361], [5.23, 0.512, 9.422], [0.107, 3.94, 6.023], [7.954, 8.522, 5.884], [10.096, 2.412, 5.634], [5.818, 6.577, 11.973], [6.942, 9.102, 17.48], [0.962, 9.122, 21.169], [2.288, 3.767, 23.028], [9.008, 0.266, 24.409], [9.375, 3.852, 17.579], [5.006, 7.272, 22.834], [3.761, 0.268, 24.419], [6.422, 2.018, 23.309], [5.171, 0.549, 16.97], [7.094, 5.439, 19.112], [4.761, 0.244, 20.696], [10.259, 3.771, 22.823], [8.812, 4.337, 19.604], [10.258, 0.269, 22.827], [5.057, 2.022, 24.785], [6.156, 8.99, 21.132], [5.007, 0.272, 22.831], [1.175, 5.518, 23.309], [3.526, 5.806, 21.15], [7.829, 5.03, 17.324], [0.981, 1.943, 21.143], [10.256, 7.27, 22.824], [2.287, 7.27, 23.029], [3.722, 7.759, 18.74], [10.305, 2.021, 24.783], [7.865, 9.019, 24.833], [7.865, 5.514, 24.838], [7.509, 8.746, 19.524], [6.422, 9.018, 23.311], [3.404, 2.441, 17.531], [2.735, 3.973, 19.468], [2.614, 2.019, 24.844], [3.452, 4.57, 17.67], [2.158, 9.086, 19.403], [3.746, 2.076, 20.793], [2.616, 9.019, 24.844], [6.138, 7.275, 19.195], [3.76, 7.269, 24.421], [7.537, 0.268, 23.018], [5.007, 3.776, 22.834], [2.287, 0.269, 23.031], [5.144, 0.348, 12.584], [1.174, 2.018, 23.313], [9.293, 7.891, 16.682], [10.227, 7.309, 20.651], [8.537, 6.943, 19.632], [10.306, 9.015, 24.784], [9.011, 7.265, 24.41], [10.33, 3.666, 20.65], [7.864, 2.016, 24.832], [10.092, 0.151, 20.714], [4.752, 7.3, 20.714], [1.173, 9.018, 23.312], [2.274, 1.95, 19.311], [7.537, 3.769, 23.019], [8.892, 9.063, 21.034], [0.809, 1.176, 16.639], [6.221, 2.03, 21.214], [7.534, 7.266, 23.025], [3.76, 3.768, 24.42], [10.306, 5.516, 24.78], [9.01, 3.766, 24.408], [4.991, 4.929, 18.83], [4.677, 8.416, 16.022], [5.057, 5.519, 24.795], [0.935, 7.54, 19.177], [2.614, 5.519, 24.84], [4.398, 4.135, 20.764], [2.14, 8.954, 17.177], [0.523, 5.484, 21.147], [5.059, 9.021, 24.79], [6.42, 5.516, 23.316], [6.531, 0.329, 19.418], [4.692, 2.247, 16.105], [10.62, 5.293, 16.999], [5.918, 9.644, 16.323], [3.719, 2.912, 12.4], [7.254, 1.859, 19.838], [9.179, 9.898, 18.744], [3.807, 1.685, 14.773], [7.186, 5.942, 12.606], [6.812, -0.219, 15.008], [8.808, 1.769, 17.969], [0.47, 3.117, 18.814], [9.782, 0.467, 17.497], [3.346, 7.837, 17.056], [0.551, 2.245, 15.251], [4.644, 4.066, 16.087], [8.948, 5.842, 14.533], [3.457, 0.241, 19.148], [10.064, 6.614, 15.826], [6.542, 2.299, 15.617], [1.513, 3.486, 15.529], [9.38, 2.781, 15.645], [6.158, 5.393, 21.112], [8.859, 1.851, 20.634], [9.095, 0.12, 15.984], [0.877, 0.306, 19.075], [6.667, 3.086, 18.915], [2.875, 6.239, 16.716], [7.92, 1.326, 15.094]]}, "run_times": ["melt and quench of 2 cells with the learned potential PET-MAD, 64 runs (173 atoms): 3,516 to 6,441 s each on 4 vCPUs (AMD EPYC).", "r²SCAN relaxation, 128 runs (173 atoms): 107 to 1,546 s each on 16 vCPUs (AMD EPYC, Intel Xeon).", "HSE06 single point, 4 runs (173 atoms): 647 to 3,188 s each on 16 vCPUs (AMD EPYC, Intel Xeon)."]}